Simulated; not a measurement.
{"formula": "Au", "space_group": "Fm-3m", "property": "the elastic constants, and the bulk, shear and Young's moduli", "method": {"name": "small strains, starting from the crystal as relaxed in PBE", "program": "our DFT code", "run_in": "PBE", "as_run": ["Our DFT code strained the relaxed crystal, in PBE."], "in_general": "The cell is strained slightly along each independent direction, its atoms are relaxed, and the elastic constants are read from the stresses, in the ground state's own method and magnetic order. The moduli are Hill's means for a dense polycrystal at 0 K. They say how a perfect crystal gives at first, and nothing of when it yields or breaks. Our DFT code, VASP or ABINIT gives the forces and stresses, and our own scripts fit the constants to them. Outside our DFT code they also relax the atoms, and they correct VASP's stress for its cutoff."}, "notes": ["Our DFT code strained the relaxed crystal, in PBE."], "values": {"bulk_modulus_in_GPa": 140, "shear_modulus_in_GPa": 19, "Young's_modulus_in_GPa": 53}, "structure": {"cell": {"a": 4.157}, "sites": [["Au", "4a", 0, 0, 0]], "relaxed_in": "PBE", "starting_structure": "a measured one from the Crystallography Open Database"}, "notes_on_the_results": {"notes": ["Elastic constants in GPa (atoms relaxed under strains of about 2%): C₁₁ = 155, C₁₂ = 133, C₄₄ = 26.4.", "A polycrystal, by Hill's mean: bulk modulus 140 GPa, shear modulus 18.5 GPa, Young's modulus 53.2 GPa, Poisson's ratio 0.44."]}, "run_times": {"this_calculation": ["Our DFT code, PBE relaxation in a fixed cell for the elastic constants, 2 runs (1 atom, 28×28×28 k-mesh, 1 step): 9 to 15 s each on 4 vCPUs."]}}